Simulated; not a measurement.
{"formula": "TaNbPt2", "space_group": "Cmmm", "property": "plasma frequency and Fermi velocity", "method": {"name": "r²SCAN", "program": "The DFT code and BoltzTraP2 26.3.1", "known_error": "In our tests on 28 metals, its plasma frequencies missed the measured ones by 13% in the median and were mostly too high, most of all in the magnets Fe and FeSn, at 1.7 and 2.6 times the measured."}, "notes": ["BoltzTraP2 interpolated the bands from 501 irreducible k-points. The sums over the Fermi surface are at 300 K, without spin–orbit coupling. The plasma frequency is Drude's, unscreened. All electrons are taken to have one mean free path λ, which isn't calculated. Correlations that make electrons heavier are left out."], "values": {"plasma_frequency_eV": 6.33, "rms_fermi_velocity_1e5_m_per_s": 6.85, "resistivity_times_mean_free_path_1e-16_ohm_m2": 9.0, "lowest_plasma_frequency_eV": 6.18, "highest_plasma_frequency_eV": 6.57, "resistivity_times_mean_free_path_along_best_axis_1e-16_ohm_m2": 8.36, "resistivity_times_mean_free_path_along_worst_axis_1e-16_ohm_m2": 9.57}, "structure": {"cell": {"a": 5.609, "b": 8.213, "c": 2.803}, "sites": [["Ta", "2a", 0, 0, 0], ["Nb", "2b", 0.5, 0, 0], ["Pt", "4f", 0.25, 0.25, 0.5]], "relaxed_in": "r²SCAN", "starting_structure": "a calculated one from the Alexandria database"}, "ground_state": {"method": "r²SCAN", "program": "dft", "energy_above_hull_meV_per_atom": 8, "magnetic_order": "none"}, "notes_on_the_results": {"notes": ["The plasma frequency is 6.57 eV along c, 6.25 along a and 6.18 along b, with a root mean square of 6.33. On their own k-mesh, these sums have 0.53 states per eV and atom at the Fermi level.", "The resistivity times λ is 8.36 × 10⁻¹⁶ Ω m² along c, 9.14 along a and 9.57 along b, with a harmonic mean of 9.00."]}, "run_times": {"this_property": ["r²SCAN single point with band energies, 3 runs (4 atoms, 672 k-points): from 11 s (bands at 180 k-points) to 16 s (bands at 320 k-points) on 4 vCPUs (AMD EPYC), summing to 41 s.", "BoltzTraP2, band interpolation and Boltzmann transport, 2 runs (4 atoms): 12 s (7 bands, 180 irreducible k-points) and 13 s (8 bands, 501 irreducible k-points) on 4 vCPUs (AMD EPYC).", "Together these used 4.4 vCPU-minutes."]}}